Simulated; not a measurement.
{"formula": "Li4HfRuO6", "space_group": "C2", "property": "relaxed structure and formation energy", "method": {"name": "r²SCAN", "program": "dft", "known_error": "On oxides and halides in our tests, it missed measured formation enthalpies by 0.07 eV per atom and volumes by 1% on average. Its competing phases and elements may have used any of our builds. Put on one zero, their energies agreed within 0.13 meV per atom in nine of ten, but about one magnetic run in fifty ended in another state."}, "notes": ["A learned potential took the relaxation's first steps, and DFT finished it. No distortion of lower symmetry was looked for, except any that an order of spins or orbitals brings, so the crystal may be unstable against one.", "The values with spin–orbit coupling rest on a further run, with no atom moved and the spins started along c. All the others leave it out.", "The hull is built from a list of measured and predicted phases of these elements, in the same method. Most of those were relaxed by a learned potential and then loosely by DFT, which in a few left the potential's cell as it was.", "In our tests the cohesive energies of 22 transition metals missed by 0.4 eV per atom on average, and a compound carries its elements' errors in proportion.", "A label such as Li1 counts that element's sites, in the structure's order.", "The formation energy is relative to bcc Li, hcp Hf, hcp Ru and O₂ molecules.", "Our list of phases has no other structure of this formula, so none was compared.", "Its gap is called direct or indirect in the zone of the magnetic cell, which is twice as large as the crystal's primitive cell and folds its bands.", "The magnetic orders were compared without spin–orbit coupling, which is strong on Ru, and can change which is lowest.", "r²SCAN can choose the wrong magnetic order, or give one to a crystal that really has none."], "caution": "Some of these results are doubtful; see the notes after them.", "values": {"formation_energy_eV_per_atom": -2.328, "energy_above_hull_meV_per_atom": 34, "cohesive_energy_eV_per_atom": 5.33, "band_gap_eV": 0.26, "gap_is_direct": true, "least_direct_gap_eV": 0.26, "density_g_per_cm3": 5.88, "volume_Å3_per_atom": 9.5, "magnetic_order": "antiferromagnetic", "kind_of_order_is_decided_in_this_method": true, "net_moment_μB_per_formula_unit": 0.0, "formation_energy_with_spin_orbit_eV_per_atom": -2.328, "band_gap_with_spin_orbit_eV": 0.28, "dimensions_of_bonding": 3, "is_polar": true, "nearest_neighbours_Å": {"Ru–O": 1.99, "Li–O": 2.04, "Hf–O": 2.07}, "neighbours": {"Li1, Li2 and Li4": "6 O at 2.06 to 2.21 Å [LiO₆ octahedron, angles 84 to 102°]", "Li3": "6 O (2 at 2.04, 2 at 2.10 and 2 at 2.37 Å) [LiO₆ octahedron, uneven bonds, angles 82 to 97°]", "Hf": "6 O (2 at 2.07 and 4 at 2.09 Å) [HfO₆ octahedron, angles 84 to 93°]", "Ru": "6 O (2 at 1.99 and 4 at 2.04 Å) [RuO₆ octahedron, angles 87 to 93°]", "O1 and O2": "1 Ru at 2.04 Å, 4 Li at 2.04 to 2.21 Å and 1 Hf at 2.07 to 2.09 Å", "O3": "1 Ru at 1.99 Å, 1 Hf at 2.09 Å and 4 Li at 2.14 to 2.37 Å"}, "shortest_distances_of_other_pairs_Å": {"Li–Li": 2.82, "Li–Ru": 2.91, "Li–Hf": 2.98, "Hf–Ru": 2.98}, "lowest_mixture_of_other_formulas": [{"formula": "Li2HfO3", "space_group": "C2/c", "share_of_atoms": 0.5, "formation_energy_eV_per_atom": -3.007, "structure_is_from": "the Materials Project"}, {"formula": "Li2RuO3", "space_group": "C2/m", "share_of_atoms": 0.5, "formation_energy_eV_per_atom": -1.718, "structure_is_from": "OQMD"}], "energy_above_that_mixture_meV_per_atom": 34}, "structure": {"cell": {"a": 5.194, "b": 8.987, "c": 5.173, "beta": 109.26}, "sites": [["Li", "2a", 0, 0, 0], ["Li", "2a", 0, 0.3141, 0], ["Li", "2a", 0, 0.6855, 0], ["Li", "2b", 0, 0.1657, 0.5], ["Hf", "2b", 0, 0.4972, 0.5], ["Ru", "2b", 0, 0.8338, 0.5], ["O", "4c", 0.2306, 0.6693, 0.7358], ["O", "4c", 0.2465, 0.8351, 0.2634], ["O", "4c", 0.2439, 0.9859, 0.7376]], "relaxed_in": "r²SCAN", "before_relaxation": {"source": "a calculated one from the Open Quantum Materials Database", "space_group": "C2", "cell": {"a": 5.163, "b": 8.916, "c": 5.166, "beta": 108.98}, "sites": [["Li", "2a", 0, 0, 0], ["Li", "2a", 0, 0.3134, 0], ["Li", "2a", 0, 0.6722, 0], ["Li", "2b", 0, 0.1591, 0.5], ["Hf", "2b", 0, 0.499, 0.5], ["Ru", "2b", 0, 0.825, 0.5], ["O", "4c", 0.2415, 0.6626, 0.7478], ["O", "4c", 0.2427, 0.8301, 0.2681], ["O", "4c", 0.2476, 0.9864, 0.7391]]}}, "notes_on_the_results": {"notes": ["Through their 6 O, Li1 to Li3 each share edges with 8 Li, 2 Hf and 2 Ru, and corners with 2 Li (Li–O–Li 174 to 176°), 2 Hf and 2 Ru. Through its 6 O, Li4 shares edges with 6 Li, 3 Hf and 3 Ru, and corners with 6 Li (Li–O–Li 174 to 176°). Through its 6 O, Hf shares edges with 9 Li and 3 Ru, and corners with 6 Li. Through its 6 O, Ru shares edges with 9 Li and 3 Hf, and corners with 6 Li.", "Spin–orbit coupling changes the gap by at most a third, and on average narrows the direct gaps by under a third of the least one, so the bands are taken not to be inverted by it.", "Without a U, the gap in r²SCAN of a compound with moments on an open d shell can be several times too narrow."]}, "run_times": {"relaxation_and_ground_state": ["The learned potential PET-MAD, first guess at the structure, which DFT may not use (12 atoms): 8 s on 4 vCPUs (Intel Xeon).", "r²SCAN single point, 5 runs (12 atoms): from 10 s (180 k-points, light settings) to 18 s (192 k-points, spin-polarised, light settings) on 4 vCPUs, summing to 76 s.", "r²SCAN single point, 7 runs (spin-polarised): from 16 s (24 atoms, 96 k-points, light settings) to 96 s (24 atoms, 384 k-points) on 16 vCPUs (Intel Xeon), summing to 3.8 min.", "r²SCAN relaxation (12 atoms, 7×7×7 k-mesh, spin-polarised, 7 steps): 35 s on 16 vCPUs (Intel Xeon).", "r²SCAN single point with band energies, 3 runs (24 atoms, spin-polarised): from 17 s (54 k-points, bands at 10 k-points) to 2.2 min (384 k-points, bands at 150 k-points) on 16 vCPUs (Intel Xeon), summing to 3.2 min.", "r²SCAN+SOC single point with band energies, 2 runs (24 atoms, 54 k-points): 30 s (with a search for the band edges over many further k-points) and 49 s (bands at 10 k-points) on 16 vCPUs (Intel Xeon).", "Together these used 2.5 vCPU-hours."]}}